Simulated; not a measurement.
{"formula": "Y4AlTeSe2", "space_group": "P2/m", "property": "electric field gradients and quadrupole couplings", "method": {"name": "r²SCAN+rVV10", "program": "dft", "known_error": "In our tests on 74 crystals, 83 quadrupole couplings of various elements lay typically 10% from the measured ones, and within 25% four times in five, though small ones can be far off."}, "notes": ["The gradients are for atoms at rest. Vzz is the tensor's principal value of largest size. A coupling is the size of eQVzz/h, for the isotope's tabulated quadrupole moment Q (Stone, IAEA, INDC(NDS)-0833, 2021). A site's number counts its element's sites in the structure's order.", "Spin–orbit coupling is left out, which can move the gradients at and beside Te. In our tests it moved some heavy elements' by next to nothing, and Bi's in Bi₂Se₃ by over half."], "caution": "Some of these results are doubtful; see the notes after them.", "values": {"sites": {"Y1": {"Vzz_1e21_V_per_m2": -2.2, "asymmetry": 0.51}, "Y2": {"Vzz_1e21_V_per_m2": 3.3, "asymmetry": 0.23}, "Al": {"Vzz_1e21_V_per_m2": 2.59, "asymmetry": 0.1, "Vzz_axis": "along b", "isotope": "27Al", "quadrupole_coupling_size_MHz": 9.19, "highest_NQR_line_MHz": 2.75}, "Te": {"Vzz_1e21_V_per_m2": 5.58, "asymmetry": 0.0}, "Se1": {"Vzz_1e21_V_per_m2": 2.89, "asymmetry": 0.64}, "Se2": {"Vzz_1e21_V_per_m2": 3.98, "asymmetry": 0.91}}}, "structure": {"cell": {"a": 7.314, "b": 4.063, "c": 7.376, "beta": 108.44}, "sites": [["Y", "2m", 0.259, 0, 0.7707], ["Y", "2n", 0.255, 0.5, 0.244], ["Al", "1a", 0, 0, 0], ["Te", "1f", 0, 0.5, 0.5], ["Se", "1e", 0.5, 0.5, 0], ["Se", "1g", 0.5, 0, 0.5]], "relaxed_in": "r²SCAN+rVV10", "starting_structure": "a calculated one from the Alexandria database"}, "ground_state": {"method": "r²SCAN+rVV10", "program": "dft", "energy_above_hull_meV_per_atom": 78, "magnetic_order": "none"}, "notes_on_the_results": {"notes": ["By Löwdin's projections, Al's p orbital along the axis of Vzz holds 0.78 electrons, and the two across it 0.95 each on average. These counts move charge from anions to cations, so they compare only between sites with like neighbours, and to about 0.03 electron. In our tests an imbalance of under 0.2 electron followed the gradient poorly.", "At Y1, Y2, Te, Se1 and Se2, a coarser mesh of k-points may change the gradient by up to a quarter, or by 0.04 × 10²¹ V/m² where it is small.", "Where the asymmetry is near 1, Vzz's sign and axis say little."]}, "run_times": {"this_property": ["r²SCAN+rVV10 single point with electric field gradients, 2 runs (8 atoms): 24 s (1,936 k-points) and 49 s (936 k-points) on 16 vCPUs.", "r²SCAN+rVV10 single point (8 atoms, 420 k-points): 10 s on 16 vCPUs (AMD EPYC).", "Together these used 22 vCPU-minutes."]}}